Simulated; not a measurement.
{"formula": "Nb3Ir", "space_group": "Pm-3n", "property": "sound speeds, the Debye temperature, and rough estimates of the thermal conductivity", "method": {"name": "Christoffel's equation for sound, starting from the crystal as relaxed in revTPSS", "program": "VASP 6.6.1", "run_in": "revTPSS", "by_quantity": ["Debye temperature, longitudinal speed of sound, transverse speed of sound: revTPSS, from the elastic constants"], "in_general": "The elastic constants, from strained cells in the ground state's own method, give the speeds and the Debye temperature. Cahill's model gives the conductivity of a glass, and Slack's formula a rough one for the crystal, with no scattering calculated and the anharmonicity guessed from Poisson's ratio. In our test on 51 measured crystals, with r²SCAN's elastic constants, Slack's was typically off by a factor of 2.6, either way. The ground state's own program gives the stresses. Our own scripts fit the elastic constants to them, and apply the published formulas."}, "values": {"longitudinal_sound_speed_of_a_polycrystal_in_km/s": 5.78, "shear_sound_speed_of_a_polycrystal_in_km/s": 3.1, "Debye_mean_of_the_sound_speeds_in_km/s": 3.43, "highest_sound_speed_in_any_direction_in_km/s": 6.3, "lowest_sound_speed_in_any_direction_in_km/s": 2.7, "acoustic_impedance_of_a_polycrystal_in_MRayl": 67.2, "Debye_temperature_from_the_elastic_constants_in_K": 398, "least_lattice_thermal_conductivity_at_300_K_by_Cahill's_model_in_W/(m_K)": 0.9, "lattice_thermal_conductivity_at_300_K_by_Slack's_formula_in_W/(m_K)": null}, "structure": {"cell": {"a": 5.123}, "sites": [["Nb", "6c", 0.25, 0, 0.5], ["Ir", "2a", 0, 0, 0]], "relaxed_in": "revTPSS", "starting_structure": "a measured one from the Crystallography Open Database"}, "notes_on_the_results": {"notes": ["Sound, from the elastic constants by VASP's revTPSS: in a polycrystal 5.78 km/s lengthwise and 3.10 in shear, from a bulk modulus of 239 GPa, a shear modulus of 112 GPa and a density of 11.63 g/cm³. Its acoustic impedance is 67.2 MRayl.", "The three waves' speeds in km/s are 6.30, 2.70 and 2.70 along a. Over all directions they range from 2.70 to 6.30.", "Debye temperature: 398 K, from a mean speed of 3.43 km/s, which is over the single crystal's directions and weights the slowest waves most.", "Cahill's model gives 0.90 W/(m K) at 300 K for the conductivity that its lattice would have as a glass, which is roughly the least that it could have.", "In revTPSS it is a metal, whose electrons carry and scatter heat, so Slack's estimate is left out."]}, "run_times": {"this_calculation": ["The learned potential PET-OMat, finite-difference Hessian to precondition DFT's relaxation, 2 runs (8 atoms): 8 to 9 s each on 4 vCPUs (AMD EPYC).", "VASP, revTPSS relaxation in a fixed cell for the elastic constants, 2 runs (8 atoms, 13×13×13 k-mesh, 3 steps): 11 min each on 32 vCPUs.", "Together these used 12 vCPU-hours."]}}